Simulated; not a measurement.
{"formula": "MgVO3", "space_group": "Pnma", "property": "phonon spectrum", "method": {"name": "harmonic phonons by finite displacements in r²SCAN+U", "program": "The DFT code for the forces and phonopy 4.13 for the interpolation, with our own scripts for the force constants and sums", "known_error": "In our tests of r²SCAN on magnetic insulators, mostly with a U, the highest optical frequency at Γ, without any longitudinal shift, was typically 1% from the measured one and at worst 35% (17 crystals), and the entropy, which lacks the spins' part, up to 22% too low (4)."}, "notes": ["The force constants are from frozen waves at 8 distinct wavevectors, on a superlattice that is at least 10 Å across.", "The LO–TO splitting is from Born charges and ε∞ found by perturbation theory with PBEsol+U, on the crystal as relaxed in PBEsol+U, with a U of 2.4 eV on V, so the longitudinal modes and the highest frequency are less sure than the rest.", "The optical frequencies at Γ are without the shift of the longitudinal modes.", "The sums over the modes are given whether or not the crystal survives to each temperature, and leave out anharmonicity, thermal expansion and the spins' part.", "An instability between the calculated wavevectors could be missed, as could a weak one to a uniform strain.", "The Debye temperature is that of a Debye spectrum with the same mean frequency, and can lie far from the usual one, which rests on the sound waves.", "The dispersion's lines are in the reciprocal axes of the conventional cell, and run from Γ up to the wave that doubles the primitive cell. A point with * is interpolated, which is least sure for the lowest branches, and can make a real mode imaginary. At ζ = 0 the longitudinal modes have their shift for that direction.", "Wavevectors q are in the reciprocal axes of the conventional cell.", "The remaining notes are on the crystal's structure and ground state.", "r²SCAN+U can choose the wrong magnetic order, or give one to a crystal that really has none.", "A U can give moments to a compound with one d electron that really has none, as it does the metal SrVO₃, and VO₂, whose ions really pair."], "caution": "Some of these results are doubtful; see the notes after them.", "structure": {"cell": {"a": 5.155, "b": 7.388, "c": 5.002}, "sites": [["Mg", "4c", 0.0567, 0.25, 0.4918], ["V", "4a", 0, 0, 0], ["O", "4c", 0.4417, 0.25, 0.6224], ["O", "8d", 0.1979, 0.5642, 0.6754]], "relaxed_in": "r²SCAN+U (U = 1 eV on V)", "starting_structure": "a calculated one from the Alexandria database"}, "values": {"has_imaginary_modes": null, "highest_frequency_cm-1": 766, "optical_frequencies_at_gamma_cm-1": [21, 97, 115, 160, 164, 171, 182, 182, 205, 223, 234, 236, 237, 240, 249, 252, 257, 265, 281, 291, 292, 312, 339, 346, 346, 347, 354, 359, 373, 395, 397, 418, 426, 430, 435, 457, 466, 472, 478, 484, 496, 498, 502, 519, 531, 533, 535, 549, 554, 561, 562, 597, 600, 610, 708, 749, 759], "highest_longitudinal_frequency_at_gamma_cm-1": 765, "frequencies_at_zone_boundary_cm-1": {"q = (1/2, 0, 1/2)": [47, 47, 132, 132, 162, 162, 163, 163, 181, 181, 182, 182, 185, 185, 251, 251, 261, 261, 271, 271, 293, 293, 299, 299, 316, 316, 332, 332, 350, 350, 390, 390, 398, 398, 412, 412, 433, 433, 460, 460, 470, 470, 489, 489, 519, 519, 534, 534, 534, 534, 553, 553, 563, 563, 639, 639, 731, 731, 732, 732], "q = (1/2, 0, 0)": [62, 62, 127, 127, 148, 148, 171, 171, 176, 176, 209, 209, 226, 226, 243, 243, 267, 267, 283, 283, 314, 314, 318, 318, 341, 341, 352, 352, 374, 374, 387, 387, 388, 388, 419, 419, 427, 427, 445, 445, 462, 462, 497, 497, 512, 512, 540, 540, 543, 543, 548, 548, 574, 574, 615, 615, 745, 745, 766, 766], "q = (0, 1/2, 0)": [77, 77, 104, 104, 109, 109, 172, 172, 183, 183, 202, 202, 213, 213, 241, 241, 246, 246, 251, 251, 305, 305, 309, 309, 326, 326, 341, 341, 355, 355, 381, 381, 406, 406, 430, 430, 438, 438, 466, 466, 478, 478, 505, 505, 520, 520, 529, 529, 532, 532, 543, 543, 580, 580, 601, 601, 722, 722, 756, 756], "q = (0, 0, 1/2)": [124, 124, 132, 132, 141, 141, 164, 164, 175, 175, 191, 191, 194, 194, 240, 240, 275, 275, 283, 283, 296, 296, 318, 318, 342, 342, 366, 366, 376, 376, 379, 379, 398, 398, 409, 409, 442, 442, 444, 444, 483, 483, 486, 486, 515, 515, 516, 516, 528, 528, 553, 553, 561, 561, 618, 618, 741, 741, 745, 745], "q = (0, 1/2, 1/2)": [125, 125, 136, 136, 141, 141, 162, 162, 189, 189, 189, 189, 228, 228, 240, 240, 272, 272, 298, 298, 316, 316, 322, 322, 344, 344, 355, 355, 385, 385, 397, 397, 408, 408, 419, 419, 421, 421, 439, 439, 475, 475, 485, 485, 512, 512, 522, 522, 534, 534, 547, 547, 558, 558, 619, 619, 744, 744, 747, 747], "q = (1/2, 1/2, 0)": [126, 126, 126, 126, 156, 156, 156, 156, 185, 185, 185, 185, 262, 262, 262, 262, 277, 277, 277, 277, 327, 327, 327, 327, 352, 352, 352, 352, 386, 386, 386, 386, 402, 402, 402, 402, 427, 427, 427, 427, 475, 475, 475, 475, 523, 523, 523, 523, 547, 547, 547, 547, 597, 597, 597, 597, 759, 759, 759, 759], "q = (1/2, 1/2, 1/2)": [138, 138, 138, 138, 152, 152, 152, 152, 191, 191, 191, 191, 222, 222, 222, 222, 249, 249, 249, 249, 294, 294, 294, 294, 351, 351, 351, 351, 379, 379, 379, 379, 422, 422, 422, 422, 440, 440, 440, 440, 481, 481, 481, 481, 505, 505, 505, 505, 546, 546, 546, 546, 607, 607, 607, 607, 736, 736, 736, 736]}, "dispersion_cm-1": {"(ζ, 0, 0)": {"ζ = 0": [0, 0, 0, 21, 115, 131, 160, 164, 171, 182, 182, 205, 223, 234, 236, 237, 249, 252, 257, 264, 281, 291, 292, 302, 312, 346, 346, 346, 347, 359, 373, 395, 397, 418, 426, 429, 429, 435, 466, 472, 473, 484, 496, 498, 502, 519, 530, 531, 533, 535, 549, 554, 561, 565, 597, 600, 708, 749, 759, 765], "ζ = 1/4*": [71, 82, 106, 119, 131, 139, 154, 156, 178, 181, 182, 201, 225, 232, 240, 248, 249, 253, 257, 284, 295, 310, 317, 317, 321, 332, 341, 349, 363, 379, 379, 383, 393, 410, 421, 426, 426, 431, 449, 467, 473, 474, 488, 504, 508, 517, 527, 529, 530, 545, 551, 562, 565, 565, 607, 609, 713, 758, 763, 765], "ζ = 1/2": [62, 62, 127, 127, 148, 148, 171, 171, 176, 176, 209, 209, 226, 226, 243, 243, 267, 267, 283, 283, 314, 314, 318, 318, 341, 341, 352, 352, 374, 374, 387, 387, 388, 388, 419, 419, 427, 427, 445, 445, 462, 462, 497, 497, 512, 512, 540, 540, 543, 543, 548, 548, 574, 574, 615, 615, 745, 745, 766, 766]}, "(0, ζ, 0)": {"ζ = 0": [0, 0, 0, 81, 97, 115, 160, 171, 171, 182, 182, 205, 223, 234, 236, 240, 249, 252, 257, 265, 281, 291, 292, 311, 339, 346, 346, 347, 354, 359, 373, 391, 395, 397, 418, 426, 435, 457, 466, 472, 478, 484, 487, 496, 498, 512, 519, 531, 533, 549, 554, 561, 562, 597, 600, 610, 705, 708, 749, 759], "ζ = 1/4*": [51, 55, 81, 93, 101, 129, 146, 162, 185, 190, 191, 203, 214, 226, 238, 246, 248, 248, 254, 265, 280, 281, 314, 332, 334, 337, 340, 346, 348, 348, 365, 393, 408, 409, 411, 425, 443, 452, 453, 476, 480, 484, 486, 500, 509, 516, 525, 529, 530, 544, 551, 553, 567, 594, 598, 607, 713, 716, 751, 759], "ζ = 1/2": [77, 77, 104, 104, 109, 109, 172, 172, 183, 183, 202, 202, 213, 213, 241, 241, 246, 246, 251, 251, 305, 305, 309, 309, 326, 326, 341, 341, 355, 355, 381, 381, 406, 406, 430, 430, 438, 438, 466, 466, 478, 478, 505, 505, 520, 520, 529, 529, 532, 532, 543, 543, 580, 580, 601, 601, 722, 722, 756, 756]}, "(0, 0, ζ)": {"ζ = 0": [0, 0, 0, 21, 97, 115, 160, 164, 171, 182, 205, 213, 223, 234, 236, 237, 240, 249, 253, 265, 281, 291, 292, 312, 339, 346, 346, 347, 353, 354, 359, 378, 397, 415, 418, 426, 429, 457, 466, 472, 472, 478, 484, 498, 502, 517, 519, 531, 535, 549, 554, 555, 561, 562, 597, 610, 708, 717, 749, 759], "ζ = 1/4*": [72, 81, 85, 123, 135, 144, 152, 160, 171, 179, 195, 200, 210, 217, 224, 238, 254, 255, 258, 280, 300, 306, 312, 316, 339, 350, 351, 352, 358, 367, 379, 391, 395, 405, 405, 413, 420, 435, 468, 473, 473, 479, 486, 499, 506, 510, 515, 527, 533, 545, 547, 554, 562, 564, 605, 618, 715, 727, 750, 758], "ζ = 1/2": [124, 124, 132, 132, 141, 141, 164, 164, 175, 175, 191, 191, 194, 194, 240, 240, 275, 275, 283, 283, 296, 296, 318, 318, 342, 342, 366, 366, 376, 376, 379, 379, 398, 398, 409, 409, 442, 442, 444, 444, 483, 483, 486, 486, 515, 515, 516, 516, 528, 528, 553, 553, 561, 561, 618, 618, 741, 741, 745, 745]}}, "density_of_states": {"bin_width_cm-1": 40, "percent_of_modes": [0, 1, 3, 8, 7, 7, 7, 7, 8, 8, 9, 6, 8, 10, 3, 3, 0, 0, 6, 1]}, "mean_frequency_cm-1": 381, "mean_frequency_by_element_cm-1": {"Mg": 273, "V": 308, "O": 441}, "debye_temperature_of_the_mean_frequency_K": 730, "widest_gap_cm-1": 66, "branch_groups": [{"branches": 56, "range_cm-1": [0, 639], "kinetic_energy_percent": {"O": 58, "Mg": 21, "V": 21}}, {"branches": 4, "range_cm-1": [705, 766], "kinetic_energy_percent": {"O": 91}}], "zero_point_energy_meV_per_atom": 70.8, "vibrational_free_energy_meV_per_atom": {"50 K": 71, "100 K": 70, "200 K": 63, "298 K": 50, "600 K": -27, "1000 K": -183}, "vibrational_entropy_J_per_K_mol_atoms": {"50 K": 0.5, "100 K": 2.9, "200 K": 9.8, "298 K": 16.4, "600 K": 31.2, "1000 K": 43.4}, "isochoric_heat_capacity_J_per_K_mol_atoms": {"50 K": 1.6, "100 K": 6.1, "200 K": 14.2, "298 K": 18.6, "600 K": 23.0, "1000 K": 24.2}, "isochoric_specific_heat_at_298_K_J_per_g_K": 0.756, "mean_on_site_force_constant_N_per_m": {"Mg": 128, "V": 351, "O": 209}, "rms_displacement_along_one_axis_at_298_K_Å": null, "rms_displacement_along_one_axis_at_0_K_Å": null, "rms_displacement_by_axis_at_298_K_Å": null}, "ground_state": {"method": "r²SCAN+U", "program": "dft", "energy_above_hull_meV_per_atom": 79, "magnetic_order": "antiferromagnetic"}, "notes_on_the_results": {"notes": ["The zone's boundary is listed only where a wave doubles the cell. The softest mode there has 38% of its kinetic energy on O, 36% on Mg and 25% on V, and moves the atoms mostly along b. Mg moves furthest.", "A mode at Γ or on the zone's boundary is too soft, beside the calculation's noise, to be sure of its frequency or that it's real, so the displacements are unsettled and may be far off, and the sums at 50 to 200 K are less sure than the rest.", "The forces are those of its calculated antiferromagnetic order at 0 K.", "The remaining notes are on the crystal's structure and ground state.", "The crystal lies 79 meV per atom above another structure of this formula, one from the Materials Project in space group Cmcm."]}, "run_times": {"this_property": ["r²SCAN+U single point, 81 runs (spin-polarised): from 18 s (20 atoms, 256 k-points) to 5.5 min (40 atoms, 128 k-points) on 16 vCPUs, summing to 3.3 h.", "PBEsol+U single point, 4 runs (20 atoms, spin-polarised): from 7 s (36 k-points, light settings) to 15 s (75 k-points) on 4 vCPUs (Intel Xeon), summing to 43 s.", "PBEsol+U single point, 2 runs (20 atoms, spin-polarised): 7 s (192 k-points) and 20 s (256 k-points) on 16 vCPUs.", "PBEsol+U search for the lowest filling of the orbitals, 2 runs (20 atoms, 18 k-points, spin-polarised, light settings): 7 to 66 s each on 4 vCPUs (Intel Xeon).", "PBEsol+U relaxation (20 atoms, 96 k-points, spin-polarised, 6 steps): 20 s on 16 vCPUs (Intel Xeon).", "PBEsol+U single point with band energies, 3 runs (20 atoms, 192 k-points, spin-polarised): from 10 s (bands at 19 k-points) to 26 s (bands at 177 k-points) on 16 vCPUs (Intel Xeon), summing to 56 s.", "PBEsol+U DFPT permittivity and Born charges with their ground state (20 atoms, 192 k-points, further k-points of its own for the field's response, spin-polarised): 1.7 min on 16 vCPUs (Intel Xeon).", "phonopy, phonon spectrum and thermal properties from given force constants (20 atoms): 10 s on 4 vCPUs (Intel Xeon).", "phonopy, phonon density of states from given force constants (20 atoms): 4 s on 4 vCPUs (Intel Xeon).", "phonopy, phonon dispersion from given force constants (20 atoms): 2 s on 4 vCPUs (Intel Xeon).", "Together these used 54 vCPU-hours."]}}